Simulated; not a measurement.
{"formula": "Ti2Pt4Cu3", "space_group": "C2/m", "property": "optical response and colour of a metal", "method": {"name": "r²SCAN", "program": "dft", "known_error": "In our tests on 21 metals, its reflectance near 633 nm missed the measured one by 4 percentage points in the median, but by 19 to 28 in copper, TiN and AuAl₂, and in an earlier test by 38 in VN."}, "notes": ["The spectrum is that of independent particles, without local fields or spin–orbit coupling. The free electrons' damping isn't calculated, but taken as 0.1 eV. The transitions between bands are smeared by 0.1 eV, and their lifetimes, which would smooth peaks and dips, are left out.", "A reflectance is a flat surface's at normal incidence, and the colour is that of its mirror reflection in daylight. They and ε are means over polarisations. The film is free-standing and has that mean ε, and the sunlight is AM1.5G. The sphere is far smaller than the wavelength, and a value for a range is a mean over photon energy. The dip is the lowest clear local minimum from 390 to 750 nm, and its place is only rough.", "r²SCAN puts the filled d bands of Cu too high, so any transitions from them begin too low, in a true metal by some tenths of an eV.", "The lowest plasmon is taken as the first energy at which ε₁ rises through zero with an ε₂ under 2, or under 5 if that zero is sharp."], "structure": {"cell": {"a": 8.403, "b": 3.878, "c": 8.048, "beta": 106.08}, "sites": [["Ti", "4i", 0.3288, 0, 0.7741], ["Pt", "4i", 0.0126, 0, 0.3337], ["Pt", "4i", 0.3356, 0, 0.112], ["Cu", "2a", 0, 0, 0], ["Cu", "4i", 0.3386, 0, 0.4507]], "relaxed_in": "r²SCAN", "starting_structure": "a calculated one from the Alexandria database"}, "values": {"unscreened_plasma_energy_of_free_electrons_eV": 3.58, "least_unscreened_plasma_energy_over_polarisations_eV": 2.87, "polarisation_of_plasmon_and_onset": "in the direction in which the crystal conducts best", "lowest_plasmon_eV": null, "interband_onset_eV": null, "reflectance_percent": {"450 nm": 56, "550 nm": 56, "633 nm": 58, "650 nm": 58}, "permittivity_at_633_nm": {"ε1": 4.1, "ε2": 31}, "dip_in_reflectance": {"wavelength_nm": 490, "reflectance_percent": 53}, "interband_ε2": {"0.5 eV": 50, "0.75 eV": 35, "1 eV": 28, "1.25 eV": 30, "1.5 eV": 35, "2 eV": 30, "3 eV": 23, "5 eV": 6.8}, "colour_CIELAB": {"L*": 80, "a*": 2, "b*": 1, "C*": 2}, "sunlight_absorbed_by_an_opaque_piece_percent": 42, "daylight_through_a_10_nm_film_percent": 17, "width_of_hyperbolic_range_eV": 0.0, "absorption_of_a_small_sphere_in_water_um2_per_um3": {"400 to 700 nm": 9.8, "700 to 1350 nm": 3.5}, "mean_interband_ε2_from_800_to_2500_nm": 33}, "ground_state": {"method": "r²SCAN", "program": "dft", "energy_above_hull_meV_per_atom": 58, "magnetic_order": "none"}, "notes_on_the_results": {"notes": ["The free electrons' plasma energy is 3.58 eV (4.0 at 10° from c, 3.8 along b and 2.9 nearly perpendicular to the bc plane). The plasmon is given for light polarised in the direction in which the crystal conducts best. That polarisation's ε₁ first rises through zero at 0.94 eV, but with an ε₂ of 41 that is too damped to count as a plasmon. That polarisation has no plasmon up to 24 eV.", "Up to 8 eV, the mean ε₂ of the transitions between bands has a local peak of 35 at 1.5 eV. For light polarised in the direction in which the crystal conducts best, the ε₂ of the transitions between bands is already over 1 at 0.3 eV, the lowest energy that is looked at, so no onset is given.", "At 633 nm, by axis, ε is −0.45 + 34i perpendicular to the ab plane, 5.4 + 23i along a and 7.3 + 35i along b. Depending on the polarisation, the reflectance runs from 53 to 62%, a contrast of 9 points.", "The absorption of a small sphere of it in water has no strong, clear peak between 0.5 and 5 eV, but rises to 78 μm² per μm³ by 5 eV. The sphere's plasmon needs ε₁ near −3.5 and a small ε₂.", "From 1.95 eV to 3.43 eV, ε₁ is negative for one polarisation and positive for another, and that is the widest of several such stretches. But to count as hyperbolic it has to be larger in size than ε₂ in both, and no such range is 0.05 eV wide. Within that stretch it comes nearest at 3.20 eV, where ε is −3.7 + 22i nearly perpendicular to the ab plane and 3.2 + 23i at 8° from a."]}, "run_times": {"this_property": ["r²SCAN single point with independent-particle optics (9 atoms, 576 k-points, 144-point k-mesh for the optics, 148 bands, k·p interpolation between the k-points): 42 s on 16 vCPUs (AMD EPYC)."]}}